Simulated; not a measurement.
{"formula": "CsCaErCl6", "space_group": "P312", "property": "band gap", "method": {"name": "HSE06, without phonons or spin–orbit coupling", "program": "our DFT code"}, "notes": ["Real 4f levels can lie within the gap, and absorb light below it.", "The remaining notes are on the crystal's structure and ground state.", "Er is calculated as trivalent, with its 4f electrons held in the core, so their moment and levels are left out. Its PAW file is pslibrary's, regenerated with an added f projector that was set by agreement with VASP."], "values": {"band_gap_eV": 7.11, "gap_type": "indirect", "valence_top_at": "L", "conduction_bottom_at": "H", "least_direct_gap_eV": 7.16, "least_direct_gap_at": "M"}, "structure": {"cell": {"a": 7.006, "c": 7.39}, "sites": [["Cs", "1a", 0, 0, 0], ["Ca", "1d", "1/3", "2/3", 0.5], ["Er", "1f", "2/3", "1/3", 0.5], ["Cl", "6l", 0.3851, 0.0121, 0.7055]], "relaxed_in": "r²SCAN+rVV10", "starting_structure": "a calculated one from the Alexandria database"}, "ground_state": {"method": "r²SCAN+rVV10", "program": "our DFT code", "energy_above_hull_meV_per_atom": 34, "band_gap_eV": 6.2, "magnetic_order_without_4f_moments": "none"}, "notes_on_the_results": {"notes": ["At their nearest, the two edges' k-points lie 0.30 Å⁻¹ apart."], "on_the_method": {"known_error": "In our tests on 19 halides to which it gave over 6 eV, HSE06 was 2 eV narrower than the measured gap on average."}}, "run_times": {"this_property": ["Our DFT code, HSE06 single point with band energies (9 atoms, 3×3×3 k-mesh, bands at 6 k-points): 1.8 min on 16 vCPUs (Intel Xeon)."]}}